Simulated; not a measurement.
{"formula": "FeTe2", "space_group": "Pa-3", "property": "band gap", "method": {"name": "HSE06, without phonons or spin–orbit coupling", "program": "dft", "known_error": "In our tests HSE06 left no gap in two magnets that are measured to have one of about 1 eV or more."}, "notes": ["The calculation keeps the crystal's symmetry, so it could miss a gap that needs orbitals or charges to order, or atoms to pair.", "The remaining notes are on the crystal's structure and ground state.", "r²SCAN can give a metal moments that are too large, or that the real one lacks, and can choose the wrong order."], "caution": "The crystal's structure or ground state is in some doubt; see the notes after the results.", "structure": {"cell": {"a": 6.667}, "sites": [["Fe", "4a", 0, 0, 0], ["Te", "8c", 0.3775, 0.3775, 0.3775]], "relaxed_in": "r²SCAN", "starting_structure": "a calculated one from the Materials Project"}, "values": {"band_gap_eV": 0.0}, "measured": ["Measured on FeTe2 (marcasite, Pnnm): band gap 0.92 eV (polycrystal, thermal gap, from data above 600 K).", "Measured on FeTe2 (Pnnm): band gap 0.92 eV (thermal gap)."], "ground_state": {"method": "r²SCAN", "program": "dft", "energy_above_hull_meV_per_atom": 47, "band_gap_eV": 0.0, "band_gap_with_spin_orbit_eV": 0.0, "magnetic_order": "antiferromagnetic"}, "notes_on_the_results": {"notes": ["The remaining notes are on the crystal's structure and ground state.", "Another structure of this formula, one from the Materials Project in space group Pnnm, lies 23 meV per atom below the crystal.", "In its magnetic order, a distortion strains the crystal by up to 0.4% and shifts atoms by up to 0.03 Å, which is averaged out in the structure that is given."]}, "run_times": {"this_property": ["HSE06 single point with band energies, 2 runs (12 atoms, 54 k-points, spin-polarised): 17 min (bands at 11 k-points) and 25 min (bands at 10 k-points) on 16 vCPUs (AMD EPYC).", "PBEsol+U single point, 2 runs (12 atoms, 3×3×3 k-mesh, spin-polarised): 19 to 27 s each on 4 vCPUs (AMD EPYC).", "PBEsol+U search for the lowest filling of the orbitals (12 atoms, 3×3×3 k-mesh, spin-polarised, light settings): 2.3 min on 4 vCPUs (AMD EPYC).", "Together these used 11 vCPU-hours."]}}